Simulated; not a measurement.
{"formula": "Ra2CuWO6", "space_group": "I4/mmm", "property": "a calculation that gave no result", "of": {"calculation": "magnetocrystalline anisotropy", "settings": {"functional": "r2SCAN", "self-consistent": false}}, "method": {"name": "magnetocrystalline anisotropy, for the crystal as relaxed in r²SCAN+U (U = 3 eV on Cu and 3 eV on W)", "program": "dft"}, "notes": ["The remaining notes are on the crystal's structure and ground state.", "Nearly all the compounds of Ra from which the hull is built are copies of like elements' compounds, so a missing competing phase is likelier than usual.", "In our tests on ten oxides and oxychlorides of divalent Cu, the gap in r²SCAN with a U missed measured ones by 0.4 eV on average, and was from 1.0 too narrow to 0.4 too wide.", "r²SCAN+U can choose the wrong magnetic order, or give one to a crystal that really has none."], "structure": {"cell": {"a": 5.6, "c": 9.065}, "sites": [["Ra", "4d", 0, 0.5, 0.25], ["Cu", "2a", 0, 0, 0], ["W", "2b", 0, 0, 0.5], ["O", "4e", 0, 0, 0.2892], ["O", "8h", 0.2545, 0.2545, 0]], "relaxed_in": "r²SCAN+U (U = 3 eV on Cu and 3 eV on W)", "starting_structure": "a guess, made by putting other elements into another crystal's structure, with its cell estimated from like compounds, by learned potentials and a fit to DFT's volumes"}, "ground_state": {"method": "r²SCAN+U", "program": "dft", "energy_above_hull_meV_per_atom": 21, "magnetic_order": "antiferromagnetic"}, "notes_on_the_results": {"notes": ["The anisotropy is not settled, since second variation couldn't be solved, and self-consistent runs alone aren't made for an order of so low a symmetry. The finest k-mesh has 32 points, with a smearing of 0.05 eV."]}, "run_times": {"this_calculation": ["r²SCAN single point with force-theorem magnetic anisotropy, stopped by an error (20 atoms, 32 k-points, spin-polarised): 32 s on 16 vCPUs (Intel Xeon).", "r²SCAN single point (20 atoms, 32 k-points, spin-polarised): 57 s on 4 vCPUs (Intel Xeon).", "pymatgen, Ewald sums of magnetic dipoles: 1 s on 4 vCPUs (AMD EPYC).", "Together these used 12 vCPU-minutes."]}}